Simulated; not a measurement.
{"formula": "Y2FeO5", "space_group": "Pnma", "property": "plasma frequency and Fermi velocity", "method": {"name": "r²SCAN+U (U = 2.5 eV on Fe)", "program": "The DFT code and BoltzTraP2 26.3.1", "known_error": "In our tests on 28 metals, its plasma frequencies missed the measured ones by 13% in the median and were mostly too high, most of all in the magnets Fe and FeSn, at 1.7 and 2.6 times the measured."}, "notes": ["BoltzTraP2 interpolated the bands from 241 irreducible k-points. The sums over the Fermi surface are at 300 K, without spin–orbit coupling. The plasma frequency is Drude's, unscreened. All electrons are taken to have one mean free path λ, which isn't calculated. Correlations that make electrons heavier are left out.", "These figures depend on the U, and this method can leave a real Mott insulator metallic.", "These are the figures of the magnetic order that is given, and can change much with that order.", "The remaining notes are on the crystal's structure and ground state.", "r²SCAN+U can choose the wrong magnetic order, or give one to a crystal that really has none."], "caution": "The crystal's structure or ground state is in some doubt; see the notes after the results.", "structure": {"cell": {"a": 10.354, "b": 3.661, "c": 11.143}, "sites": [["Y", "4c", 0.0967, 0.25, 0.2176], ["Y", "4c", 0.1358, 0.25, 0.5577], ["Fe", "4c", 0.1919, 0.25, 0.875], ["O", "4c", 0.0205, 0.25, 0.8337], ["O", "4c", 0.214, 0.25, 0.0371], ["O", "4c", 0.2485, 0.25, 0.379], ["O", "4c", 0.2639, 0.25, 0.7247], ["O", "4c", 0.4853, 0.25, 0.1026]], "relaxed_in": "r²SCAN+U (U = 2.5 eV on Fe)", "starting_structure": "a calculated one from the Alexandria database"}, "values": {"plasma_frequency_eV": 0.64, "rms_fermi_velocity_1e5_m_per_s": 1.77, "resistivity_times_mean_free_path_1e-16_ohm_m2": 254, "lowest_plasma_frequency_eV": 0.48, "highest_plasma_frequency_eV": 0.81, "resistivity_times_mean_free_path_along_best_axis_1e-16_ohm_m2": 179, "resistivity_times_mean_free_path_along_worst_axis_1e-16_ohm_m2": 489, "spin_polarisation_of_current_percent": 100}, "ground_state": {"method": "r²SCAN+U", "program": "dft", "energy_above_hull_meV_per_atom": 57, "magnetic_order": "ferromagnetic", "kind_of_order_is_decided_in_this_method": false}, "notes_on_the_results": {"notes": ["The plasma frequency is 0.81 eV along b, 0.58 along a and 0.48 along c, with a root mean square of 0.64.", "The resistivity times λ is 179 × 10⁻¹⁶ Ω m² along b, 238 along a and 489 along c, with a harmonic mean of 254.", "The mean plasma frequency is 0.64 eV for the majority spin and 0.00 eV for the minority spin, which add in squares. In these sums the two spins have 0.07 and 0.00 states per eV and atom. With one relaxation time, the current's spin polarisation is 100%, in favour of the majority spin.", "The remaining notes are on the crystal's structure and ground state.", "The magnetic order is undecided, since the lowest states are too close to rank with confidence.", "The ground state's Fermi level lies about 1.6 eV below a gap of about 0.6 eV, with 4 holes between them for every 32 atoms.", "The crystal comes out as a metal with its U, which suits insulators: a U favours moments, and an order of charges or orbitals that would open a gap can be missed."]}, "run_times": {"this_property": ["r²SCAN+U single point with band energies, 7 runs (32 atoms, 240 k-points, spin-polarised): from 70 s (bands at 40 k-points) to 2.0 min (bands at 160 k-points) on 16 vCPUs (AMD EPYC), summing to 12 min.", "BoltzTraP2, band interpolation and Boltzmann transport, 3 runs (32 atoms): from 3 s (13 bands, 105 irreducible k-points) to 4 s (12 bands, 241 irreducible k-points) on 4 vCPUs (Intel Xeon), summing to 11 s.", "Together these used 3.2 vCPU-hours."]}}